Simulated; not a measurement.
{"formula": "CaPdAsO6", "space_group": "P312", "property": "Bader charges", "method": {"name": "r²SCAN, with Bader's analysis of the density", "program": "our DFT code", "known_error": "In our tests on over 100 crystals, our DFT code's and VASP's mean charges of an element differed by 0.01 e in the median, and by about 0.3 e at most, in perchlorates, where our DFT code's match a calculation with all the electrons."}, "notes": ["A Bader charge is not an oxidation state: in a salt it's usually smaller, and in an alloy it also counts how the atoms share the space.", "Our own script averages the atoms' charges, and gives any maximum of the density on a bond between two like atoms of a non-metal or metalloid to those atoms.", "Electrons between the atoms, as in an electride, count as an atom's unless the density has a maximum there.", "The remaining notes are on the crystal's structure and ground state.", "Without a U, r²SCAN can turn an insulating oxide or halide with moments into a metal.", "r²SCAN can give a metal moments that are too large, or that the real one lacks, and can choose the wrong order."], "caution": "The crystal's structure or ground state is in some doubt; see the notes after the results.", "structure": {"cell": {"a": 5.007, "c": 5.028}, "sites": [["Ca", "1a", 0, 0, 0], ["Pd", "1d", "1/3", "2/3", 0.5], ["As", "1f", "2/3", "1/3", 0.5], ["O", "6l", 0.3777, 0.0207, 0.7065]], "relaxed_in": "r²SCAN", "starting_structure": "a calculated one from the Alexandria database"}, "values": {"mean_charges_e": {"Ca": 1.68, "Pd": 1.61, "As": 2.87, "O": -1.03}, "mean_basin_volumes_Å3": {"Ca": 12.2, "Pd": 10.7, "As": 5.8, "O": 13.4}}, "ground_state": {"method": "r²SCAN", "program": "our DFT code", "energy_above_hull_meV_per_atom": 93, "magnetic_order": "ferromagnetic"}, "notes_on_the_results": {"notes": ["The remaining notes are on the crystal's structure and ground state.", "The Pd ions lie on a symmetry axis and, by a rough count from the net moment, may have their d level partly filled. Uniform strains that split it led to no clearly lower state, but no run started from a Jahn–Teller distortion that alternates from ion to ion. So r²SCAN could have missed a gap that needs such a distortion, or an order of the orbitals or charges."]}, "run_times": {"this_property": ["Our DFT code, r²SCAN single point with Bader charges (9 atoms, 10×10×10 k-mesh, spin-polarised): 36 s on 16 vCPUs (AMD EPYC)."]}}